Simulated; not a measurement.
{"formula": "YbMg2Bi2", "space_group": "P-3m1", "property": "plasma frequency and Fermi velocity", "method": {"name": "r²SCAN+rVV10", "program": "The DFT code and BoltzTraP2 26.3.1", "known_error": "In our tests on 28 metals, its plasma frequencies missed the measured ones by 13% in the median and were mostly too high, most of all in the magnets Fe and FeSn, at 1.7 and 2.6 times the measured."}, "notes": ["BoltzTraP2 interpolated the bands from 1106 irreducible k-points. The sums over the Fermi surface are at 300 K, without spin–orbit coupling. The plasma frequency is Drude's, unscreened. All electrons are taken to have one mean free path λ, which isn't calculated. Correlations that make electrons heavier are left out.", "r²SCAN+rVV10 puts ytterbium's filled 4f states too high, so the real crystal may be a semiconductor, with no Fermi surface.", "The remaining notes are on the crystal's structure and ground state.", "r²SCAN binds trivalent Yb too weakly, by about 0.6 eV for each Yb atom beyond its usual error, and divalent YbCl₂ by 0.4, in our tests against measurement."], "caution": "Some of these results are doubtful; see the notes after them.", "values": {"plasma_frequency_eV": 0.4, "rms_fermi_velocity_1e5_m_per_s": 1.9, "resistivity_times_mean_free_path_1e-16_ohm_m2": 781, "lowest_plasma_frequency_eV": 0.23, "highest_plasma_frequency_eV": 0.46, "resistivity_times_mean_free_path_along_best_axis_1e-16_ohm_m2": 636, "resistivity_times_mean_free_path_along_worst_axis_1e-16_ohm_m2": null}, "structure": {"cell": {"a": 4.721, "c": 7.566}, "sites": [["Yb", "1a", 0, 0, 0], ["Mg", "2d", "1/3", "2/3", 0.3694], ["Bi", "2d", "1/3", "2/3", 0.7623]], "relaxed_in": "r²SCAN+rVV10", "starting_structure": "a measured one from the Crystallography Open Database"}, "ground_state": {"method": "r²SCAN+rVV10", "program": "dft", "energy_above_hull_meV_per_atom": 0, "magnetic_order": "none"}, "notes_on_the_results": {"notes": ["The plasma frequency is 0.46 eV in the ab plane and 0.23 along c, with a root mean square of 0.40. On their own k-mesh, these sums have 0.050 states per eV and atom at the Fermi level.", "The resistivity times λ is 636 × 10⁻¹⁶ Ω m² in the ab plane and 1400 along c, with a harmonic mean of 781. A product of over 999 isn't given as a value, since it is only rough, and the k-mesh's noise can make it far too low.", "In this method it has few carriers, whose number rests on a slight overlap of the bands, so these figures are only rough.", "The remaining notes are on the crystal's structure and ground state.", "r²SCAN puts ytterbium's filled 4f states too high, which often closes a gap. In that functional the crystal's electrons nearly fill whole bands, so the real one may well be a semiconductor.", "Spin–orbit coupling takes the ground state's density of states at the Fermi level from 0.09 to 2.25 per eV per atom. So large a change may come from a sharp peak, and is then unreliable."]}, "run_times": {"this_property": ["r²SCAN+rVV10 single point with band energies (5 atoms, 450 k-points, bands at 72 k-points): 26 s on 4 vCPUs (AMD EPYC).", "r²SCAN+rVV10 single point with band energies, 6 runs (5 atoms, 450 k-points): from 10 s (bands at 173 k-points) to 28 s (bands at 1,106 k-points) on 16 vCPUs, summing to 1.7 min.", "BoltzTraP2, band interpolation and Boltzmann transport, 4 runs (5 atoms, 8 bands): from 10 s (72 irreducible k-points) to 18 s (1,106 irreducible k-points) on 4 vCPUs, summing to 48 s.", "Together these used 32 vCPU-minutes."]}}